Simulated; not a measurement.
{"formula": "ZrNi4Al", "space_group": "F-43m", "property": "Bader charges", "method": {"name": "r²SCAN, with Bader's analysis of the density", "program": "our DFT code", "known_error": "In our tests on over 100 crystals, our DFT code's and VASP's mean charges of an element differed by 0.01 e in the median, and by about 0.3 e at most, in perchlorates, where our DFT code's match a calculation with all the electrons."}, "notes": ["A Bader charge is not an oxidation state: in a salt it's usually smaller, and in an alloy it also counts how the atoms share the space.", "Our own script averages the atoms' charges, and gives any maximum of the density on a bond between two like atoms of a non-metal or metalloid to those atoms.", "Electrons between the atoms, as in an electride, count as an atom's unless the density has a maximum there."], "values": {"mean_charges_e": {"Zr": 1.57, "Ni": -0.65, "Al": 1.03}, "mean_basin_volumes_Å3": {"Zr": 13.0, "Ni": 13.2, "Al": 10.5}}, "structure": {"cell": {"a": 6.735}, "sites": [["Zr", "4a", 0, 0, 0], ["Ni", "16e", 0.6242, 0.6242, 0.6242], ["Al", "4c", 0.25, 0.25, 0.25]], "relaxed_in": "r²SCAN", "starting_structure": "a calculated one from the Alexandria database"}, "ground_state": {"method": "r²SCAN", "program": "our DFT code", "energy_above_hull_meV_per_atom": 48, "magnetic_order": "none"}, "run_times": {"this_property": ["Our DFT code, r²SCAN single point with Bader charges (6 atoms, 11×11×11 k-mesh): 15 s on 4 vCPUs (AMD EPYC)."]}}